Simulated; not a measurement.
{"formula": "ZnIn2O4", "space_group": "Fd-3m", "property": "point defect", "of": {"defect": "interstitial H"}, "method": {"name": "DD-RSH-CAM supercell at one k-point, with the atoms held where r²SCAN left them after a search in PBEsol, and corrected for its size", "program": "VASP 6.6.1, with our DFT code for the band gap and the permittivities, and pydefect 0.10.1 for the correction", "known_error": "Hydrogen's levels were 0.13 eV from measured ones on average in eight semiconductors."}, "notes": ["Charges from +1 to −1 were calculated, in a supercell of 84 atoms whose images lie 10.9 Å apart. There, at one mean-value k-point, away from Γ, VASP relaxed ten defect structures with PBEsol, and then, with r²SCAN, the best at each charge that the defect held. A relaxation stops, often at its first step in the second functional, once it is predicted to gain under 4 meV more in the first or 8 meV in the second, and that gain is counted. One that runs out of steps may have up to 50 meV left. The size correction (after Kumagai and Oba) uses a static permittivity of 10.5.", "VASP then ran DD-RSH-CAM on four of the defect's structures and on the perfect cell, with the atoms held. Those are the states that were stable in r²SCAN or might become so, and the hybrid hasn't tested any other charge. The valence-band top is the perfect cell's highest level, moved by r²SCAN's step from its k-point to the true top, and the gap of 4.2 eV is DD-RSH-CAM's by our DFT code. DD-RSH-CAM's share of exact exchange falls from 100% at short range to 24% at long range, which is the inverse of the crystal's electronic permittivity, and is half way between at 0.3 Å.", "Only its likeliest places were calculated, so a lower one may have been missed. Only the nearest neighbours are listed, so longer bonds may be left out.", "The remaining notes are on the crystal's structure and ground state.", "The gap of an oxide of Zn, Cd, In or tetravalent Sn in r²SCAN is often half the real one."], "caution": "Some of these results are doubtful; see the notes after them.", "values": {"host_band_gap_eV": 4.18, "stable_charges": [1, 0], "transition_levels": [{"charges": "+1/0", "above_valence_band_eV": 4.15, "below_conduction_band_eV": 0.03, "kind": "shallow donor"}]}, "structure": {"origin_choice": 2, "cell": {"a": 8.925}, "sites": [["Zn", "8a", 0.125, 0.125, 0.125], ["In", "16d", 0.5, 0.5, 0.5], ["O", "32e", 0.256, 0.256, 0.256]], "relaxed_in": "r²SCAN", "starting_structure": "a calculated one from the Materials Project"}, "ground_state": {"method": "r²SCAN", "program": "our DFT code", "energy_above_hull_meV_per_atom": 33, "magnetic_order": "none"}, "notes_on_the_results": {"notes": ["As the Fermi level rises through the gap, the defect's charge goes from +1 to 0. (+1/0) is shallow: no deeper state of its electron was found, and a hydrogen-like model with a calculated band mass of 0.22 free-electron masses binds it by roughly 0.027 eV. No negative state was found to be stable in the gap.", "Counting from the valence-band top, the study from r²SCAN's energies, in HSE06's gap of 3.0 eV, has (+1/0) shallow, about 0.027 eV from the conduction-band bottom by a hydrogen-like model.", "At a charge of +1, it has 1 O at 0.99 Å.", "These further numbers aren't settled. Another state at a charge of 0 isn't counted, since some of the charge is in a band. If it is counted, then by DD-RSH-CAM's own states, at +1, 0 and −1, (+1/0) lies 0.36 eV inside the conduction band. The energy of so spread an electron depends on the cell. At its one k-point, the perfect crystal's lowest empty level lies 0.97 eV above the conduction-band bottom, and the electron gains up to 0.41 eV by exchange with itself.", "A shallow level's depth isn't the hybrid's own, since the model takes its mass and permittivity from the study in r²SCAN. In our tests on nine oxides of Zn, Cd or main-group metals, DD-RSH-CAM's gap was always wider than the measured one, by 0.7 eV on average. So this gap may be too wide, and levels may lie nearer one edge or both than is given.", "The remaining notes are on the crystal's structure and ground state.", "Learned potentials relaxed some other structures of this formula and put them higher, and DFT didn't calculate them, so one may still be lower."]}, "run_times": {"this_property": ["Our DFT code, r²SCAN DFPT permittivity and Born charges with their ground state (14 atoms, 5×5×5 k-mesh, further k-points of its own for the field's response): 33 s on 4 vCPUs (AMD EPYC 9R45).", "Our DFT code, RPA@r²SCAN dielectric matrix at one q-point with its ground state (14 atoms, 4 k-points, 742 empty bands, 150 eV screening cutoff): 12 s on 16 vCPUs (AMD EPYC).", "Our DFT code, DD-RSH-CAM single point (14 atoms, 4×4×4 k-mesh): 21 s on 16 vCPUs (AMD EPYC).", "Our DFT code, r²SCAN single point (14 atoms, 4×4×4 k-mesh): 4 s on 4 vCPUs (Intel Xeon 6975P-C).", "Our DFT code, HSE06 single point (14 atoms, 4×4×4 k-mesh): 18 s on 16 vCPUs (Intel Xeon).", "Our DFT code, r²SCAN single point with band energies (14 atoms, 5×5×5 k-mesh, bands at 4 k-points): 6 s on 4 vCPUs (Intel Xeon 6975P-C).", "Our DFT code, r²SCAN DFPT Γ-point phonons, permittivity and Born charges with their ground state (14 atoms, 5×5×5 k-mesh, further k-points of its own for the field's response): 2.7 min on 4 vCPUs (AMD EPYC).", "pydefect, finite-size charge corrections, 12 runs: 2 s each on 4 vCPUs (AMD EPYC), summing to 24 s.", "Its runs, timed or not, include those on the perfect crystal, and the semilocal search for the defect's structures."]}}